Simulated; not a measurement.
{"formula": "LiInCr4O8", "space_group": "F-43m", "property": "magnetic ordering temperature, exchange couplings and magnons", "method": {"name": "r²SCAN+U (U = 1 eV on Cr) fit to collinear orders' energies, with a classical Monte Carlo", "program": "The DFT code and UppASD 6.0.2", "known_error": "On oxides and fluorides with a U it was mostly too low, and came within a quarter of the measured ordering temperature for 7 of 9 in our first test but only 1 of 11 in a second, where it gave 0.1 to 2 times the measured one, and it was far too high for a ferromagnetic iodide."}, "notes": ["These values belong to the calculated collinear order, which may well not be the real one, and another order would have others.", "The couplings are from the energies of collinear orders, with the relaxed crystal held. 13 runs were made, in cells of up to 28 atoms. The k-meshes have 32 to 64 points. The order's distortion, which is averaged out of the structure, is left out of these runs too. It lowers the calculated order, so the model can understate that order's stability and its ordering temperature.", "The Curie–Weiss temperature is much rougher than an ordering temperature, and can have the wrong sign where couplings compete.", "A coupling's neighbours are the number of such pairs that an atom of its first site has, on average.", "With the same couplings, quantum spins S would have mean-field and Curie–Weiss temperatures (S + 1)/S times as large as these classical ones.", "With a U the couplings and magnons may still be too strong. Classical spins order too low, which can hide that in the temperature.", "The remaining notes are on the crystal's structure and ground state.", "In our tests on oxides, the gap in r²SCAN with a U missed measured ones by 0.5 eV on average, and was about as often too wide as too narrow.", "r²SCAN+U can choose the wrong magnetic order, or give one to a crystal that really has none."], "caution": "Some of these results are doubtful; see the notes after them.", "values": {"neel_temperature_K": null, "mean_field_temperature_K": null, "curie_weiss_temperature_K": -90, "model_keeps_the_order": null, "magnon_bandwidth_meV": null, "mean_spins_with_what_they_induce_μB": {"Cr": 3.0}, "chief_couplings": [{"pair": "Cr–Cr", "distance_Å": 2.9, "neighbours": 3, "spins": "67% opposed", "J_meV": -6.68}, {"pair": "Cr–Cr", "distance_Å": 3.06, "neighbours": 3, "spins": "67% opposed", "J_meV": -0.77}, {"pair": "Cr–Cr", "distance_Å": 5.16, "neighbours": 12, "spins": "33% opposed", "J_meV": 0.08}, {"pair": "Cr–Cr", "distance_Å": 5.96, "neighbours": 6, "spins": "67% opposed", "J_meV": -0.23}, {"pair": "Cr–Cr", "distance_Å": 5.96, "neighbours": 6, "spins": "67% opposed", "J_meV": -0.15}, {"pair": "Cr–Cr", "distance_Å": 6.63, "neighbours": 6, "spins": "67% opposed", "J_meV": 0.05}]}, "structure": {"cell": {"a": 8.432}, "sites": [["Li", "4a", 0, 0, 0], ["In", "4c", 0.25, 0.25, 0.25], ["Cr", "16e", 0.6285, 0.6285, 0.6285], ["O", "16e", 0.3896, 0.3896, 0.3896], ["O", "16e", 0.8623, 0.8623, 0.8623]], "relaxed_in": "r²SCAN+U (U = 1 eV on Cr)", "starting_structure": "a calculated one, made by putting other elements into a structure from the Materials Project or the Crystallography Open Database and relaxing it with the learned potential PET-OMat"}, "ground_state": {"method": "r²SCAN+U", "program": "dft", "energy_above_hull_meV_per_atom": 0, "magnetic_order": "antiferromagnetic"}, "notes_on_the_results": {"notes": ["They are fitted to E = −Σ J e·e over pairs of unit vectors, so a positive J favours parallel spins. There are 7 couplings, out to 6.7 Å, which take in those of longer bonds. Of the couplings, 1 is too small to tell from none, and taken as none. The fit misses the energies by 0.06 meV per spin, where those energies span 16 meV per spin.", "All of one atom's couplings add up to: Cr +8.44 meV. In such a sum each counts as positive where it favours this order. In the model, parallel spins lie 16 meV per spin above this order, with the structure held.", "Cooled in UppASD, the model ends in another collinear order, 0.10 meV per spin below this order. That gain is 2.2% of the cooled state's energy. In that state the Cr–Cr pairs at 2.90 Å that are opposed in this order have a mean cosine of −0.50, and the Cr–Cr pairs at 2.90 Å that are parallel in this order have a mean cosine of 0.00. The gain is under twice what the fit misses its own energies by, so it doesn't show which state is really lower.", "In a classical Monte Carlo (UppASD) the cooled state orders at 5.0 K, against 33 K in mean field. Since that state isn't the collinear order that was calculated, neither of its temperatures is given as a value.", "The remaining notes are on the crystal's structure and ground state.", "In its magnetic order, a distortion strains the crystal by up to 0.5% and shifts atoms by up to 0.02 Å, which is averaged out in the structure that is given."]}, "run_times": {"this_property": ["r²SCAN+U single point, 11 runs (spin-polarised): from 13 s (14 atoms, 4×4×4 k-mesh) to 46 s (28 atoms, 36 k-points) on 4 vCPUs (Intel Xeon), summing to 5.0 min.", "r²SCAN+U single point, 2 runs (28 atoms, 32 k-points, spin-polarised): 9 to 28 s each on 16 vCPUs.", "UppASD, classical Heisenberg Monte Carlo temperature scan with the model's ground state (8 spins and 144 couplings per cell, supercells of some thousands of spins): 20 s on 16 vCPUs (Intel Xeon).", "Together these used 35 vCPU-minutes."]}}